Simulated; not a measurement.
{"series": "Ions by the loss of C2H4 from MBr3(C2H4), in the gas", "what_changes": "the central atom, M", "about": "These values are gathered from the members' own records, and the series may have further members that aren't given here. A pair of members is compared in the methods that have both. The methods disagree on it if two put it in opposite orders, each by more than any stated margin, and it's otherwise too close to tell if one is within that margin. Signs are counted likewise. A percentage is null where the mean size is within the margin. Agreement between methods doesn't show that they're right.", "quantities": [{"quantity": "the threshold at 0 K of dissociative ionisation, in eV", "methods_and_checks": ["A threshold is the least energy that an electron has to bring for the parts at rest, with no barrier or resonance calculated, and a negative one means that the step gives out energy. Single points in PySCF, in a triple-zeta basis with diffuse functions (quadruple zeta for CCSD(T)), on ωB97X-D3(BJ) structures, with a shared spin–orbit shift and, unless the value is vertical, zero-point energy. A member may never have been made. Each ion has the lowest form that any start reached. Other isomers weren't searched for, and may lie lower. The check that follows covers only the members that are marked as within it. On 16 measured thresholds of dissociative ionisation (of halomethanes, three hydrides and three carbonyls), ωB97M-V is off by a mean of 0.25 eV (2.1%), which passes the limit of 3% that was set beforehand, as do its trends."], "members": [{"member": "e⁻ + AlBr3(C2H4) → AlBr3⁺ + C2H4 + 2 e⁻", "ωB97M-V": 10.97, "PBE0-D3(BJ)": 10.84, "r²SCAN-D4": 10.76, "B2GP-PLYP-D3(BJ)": 10.91, "CCSD(T)": 11.02}, {"member": "e⁻ + GaBr3(C2H4) → GaBr3⁺ + C2H4 + 2 e⁻", "ωB97M-V": 10.79, "PBE0-D3(BJ)": 10.65, "r²SCAN-D4": 10.61, "B2GP-PLYP-D3(BJ)": 10.77, "CCSD(T)": 10.84}, {"member": "e⁻ + InBr3(C2H4) → InBr3⁺ + C2H4 + 2 e⁻", "ωB97M-V": 10.71, "PBE0-D3(BJ)": 10.54, "r²SCAN-D4": 10.53, "B2GP-PLYP-D3(BJ)": 10.68, "CCSD(T)": 10.76}], "agreement": {"margin": 0.05, "all methods": {"on_each_member's_sign": {"agree": 3, "disagree": 0}, "on_each_pair's_order": {"agree": 3, "disagree": 0}}, "PBE0-D3(BJ) against ωB97M-V": {"on_each_member's_sign": {"agree": 3, "disagree": 0}, "on_each_pair's_order": {"agree": 3, "disagree": 0}, "mean_difference": -0.147, "mean_absolute_difference_as_percent_of_the_mean_size": 1.4, "mean_absolute_difference_in_changes_between_members_as_percent_of_their_mean_size": 15.4}, "r²SCAN-D4 against ωB97M-V": {"on_each_member's_sign": {"agree": 3, "disagree": 0}, "on_each_pair's_order": {"agree": 3, "disagree": 0}, "mean_difference": -0.19, "mean_absolute_difference_as_percent_of_the_mean_size": 1.8, "mean_absolute_difference_in_changes_between_members_as_percent_of_their_mean_size": 11.5}, "B2GP-PLYP-D3(BJ) against ωB97M-V": {"on_each_member's_sign": {"agree": 3, "disagree": 0}, "on_each_pair's_order": {"agree": 3, "disagree": 0}, "mean_difference": -0.0367, "mean_absolute_difference_as_percent_of_the_mean_size": 0.3, "mean_absolute_difference_in_changes_between_members_as_percent_of_their_mean_size": 15.4}, "CCSD(T) against ωB97M-V": {"on_each_member's_sign": {"agree": 3, "disagree": 0}, "on_each_pair's_order": {"agree": 3, "disagree": 0}, "mean_difference": 0.05, "mean_absolute_difference_as_percent_of_the_mean_size": 0.5, "mean_absolute_difference_in_changes_between_members_as_percent_of_their_mean_size": 0.0}}}, {"quantity": "the threshold at 0 K of dissociative attachment, with the electron on what remains, in eV", "methods_and_checks": ["A threshold is the least energy that an electron has to bring for the parts at rest, with no barrier or resonance calculated, and a negative one means that the step gives out energy. Single points in PySCF, in a triple-zeta basis with diffuse functions (quadruple zeta for CCSD(T)), on ωB97X-D3(BJ) structures, with a shared spin–orbit shift and, unless the value is vertical, zero-point energy. A member may never have been made. Each ion has the lowest form that any start reached. Other isomers weren't searched for, and may lie lower. Thresholds of attachment aren't checked against measurements."], "members": [{"member": "e⁻ + AlBr3(C2H4) → AlBr3⁻ + C2H4", "ωB97M-V": -0.9, "PBE0-D3(BJ)": -1.05, "r²SCAN-D4": -1.12, "B2GP-PLYP-D3(BJ)": -0.99, "CCSD(T)": -1.05}, {"member": "e⁻ + GaBr3(C2H4) → GaBr3⁻ + C2H4", "ωB97M-V": -1.63, "PBE0-D3(BJ)": -1.62, "r²SCAN-D4": -1.72, "B2GP-PLYP-D3(BJ)": -1.55, "CCSD(T)": -1.61}, {"member": "e⁻ + InBr3(C2H4) → InBr3⁻ + C2H4", "ωB97M-V": -1.9, "PBE0-D3(BJ)": -1.92, "r²SCAN-D4": -2.01, "B2GP-PLYP-D3(BJ)": -1.88, "CCSD(T)": -1.93}], "agreement": {"margin": 0.05, "all methods": {"on_each_member's_sign": {"agree": 3, "disagree": 0}, "on_each_pair's_order": {"agree": 3, "disagree": 0}}, "PBE0-D3(BJ) against ωB97M-V": {"on_each_member's_sign": {"agree": 3, "disagree": 0}, "on_each_pair's_order": {"agree": 3, "disagree": 0}, "mean_difference": -0.0533, "mean_absolute_difference_as_percent_of_the_mean_size": 4.1, "mean_absolute_difference_in_changes_between_members_as_percent_of_their_mean_size": 16.0}, "r²SCAN-D4 against ωB97M-V": {"on_each_member's_sign": {"agree": 3, "disagree": 0}, "on_each_pair's_order": {"agree": 3, "disagree": 0}, "mean_difference": -0.14, "mean_absolute_difference_as_percent_of_the_mean_size": 9.5, "mean_absolute_difference_in_changes_between_members_as_percent_of_their_mean_size": 13.0}, "B2GP-PLYP-D3(BJ) against ωB97M-V": {"on_each_member's_sign": {"agree": 3, "disagree": 0}, "on_each_pair's_order": {"agree": 3, "disagree": 0}, "mean_difference": 0.00333, "mean_absolute_difference_as_percent_of_the_mean_size": 4.3, "mean_absolute_difference_in_changes_between_members_as_percent_of_their_mean_size": 17.0}, "CCSD(T) against ωB97M-V": {"on_each_member's_sign": {"agree": 3, "disagree": 0}, "on_each_pair's_order": {"agree": 3, "disagree": 0}, "mean_difference": -0.0533, "mean_absolute_difference_as_percent_of_the_mean_size": 4.5, "mean_absolute_difference_in_changes_between_members_as_percent_of_their_mean_size": 17.0}}}]}